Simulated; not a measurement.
{"formula": "La4As2SeS", "space_group": "Imma", "property": "orbital make-up of the electronic states", "method": {"name": "r²SCAN+rVV10, with Löwdin's projections of the states", "program": "our DFT code", "known_error": "In our tests on 61 crystals, our DFT code and VASP agreed within 0.05 eV on a centre and 1 point on a share nine times in ten, but another choice of orbitals often changes a share by 10 to 60% of itself, and typically moves a centre by 0.1 eV, or by 0.3 for an early metal's d and 0.7 for a metal's p."}, "notes": ["Our DFT code projects the states on free atoms' orbitals, made orthogonal by Löwdin's method, and our own script averages over energy, so counts and shares are approximate.", "A shell's centre is the mean energy of the middle 80% of its filled states, over all its element's atoms, and its marks are the means around their 10% and 90% points. Its count includes its share of the bonds, so a formally empty shell has one too.", "Energies are from the Fermi level, and states are counted down to −12 eV, or −17 for La 5d, As 4s, As 4p, Se 4p and S 3p. A shell may have gaps between its marks, so its centre is a mean and needn't be a level. Weight in a distant band can pull a mark far out, and the centre too.", "Densities of states are of both spins, and are converged to about 5%, except beside narrow peaks and in dips. Those at the Fermi level are averaged over about 0.1 eV, so beside a steep edge they take in its tail.", "The rest of the states lies in shells that aren't named, such as most elements' outer s, or in no orbital, as between the atoms. Most metals' empty p shells aren't projected on, so their neighbours' counts and shares take in part of that weight.", "The d shell of La is wide enough to take in part of the neighbours' states, so its weight in the filled states and at the Fermi level can be too high.", "The f shell of La is empty in the free atom, so its count is mixed in from other states, and its weight in the filled states and at the Fermi level depends much on the projection.", "These states are calculated without spin–orbit coupling, which would split Se 4p."], "structure": {"cell": {"a": 8.588, "b": 8.606, "c": 12.151}, "sites": [["La", "8h", 0, 0.0051, 0.2505], ["La", "8i", 0.2492, 0.25, 0.4974], ["As", "4a", 0, 0, 0], ["As", "4c", 0.25, 0.25, 0.25], ["Se", "4d", 0.25, 0.25, 0.75], ["S", "4b", 0, 0, 0.5]], "relaxed_in": "r²SCAN+rVV10", "starting_structure": "a calculated one from the Alexandria database"}, "values": {"filled_shells": {"La 5d": {"electrons_per_atom": 2.0, "centre_eV": null, "lower_mark_eV": null, "upper_mark_eV": -0.4}, "La 4f": {"electrons_per_atom": 0.2, "centre_eV": -2.36, "lower_mark_eV": -4.9, "upper_mark_eV": -0.2}, "As 4s": {"electrons_per_atom": 1.5, "centre_eV": -10.54, "lower_mark_eV": -10.6, "upper_mark_eV": -10.5}, "As 4p": {"electrons_per_atom": 3.7, "centre_eV": -2.57, "lower_mark_eV": -3.3, "upper_mark_eV": -2.1}, "Se 4p": {"electrons_per_atom": 4.5, "centre_eV": -4.29, "lower_mark_eV": -4.8, "upper_mark_eV": -3.2}, "S 3p": {"electrons_per_atom": 4.6, "centre_eV": -4.42, "lower_mark_eV": -4.9, "upper_mark_eV": -3.5}}, "states_at_the_fermi_level_per_eV_per_atom": 0.39, "mean_states_per_eV_per_atom_in_ranges_from_the_fermi_level": {"−1.5 to 0 eV": 0.17, "−0.3 to 0 eV": 0.35, "0 to 0.3 eV": 0.4, "0 to 1.5 eV": 0.75}, "shares_at_the_fermi_level_percent": {"La 5d": 74, "La 4f": 14, "As 4p": 5, "Se 4p": 2, "S 3p": 2, "the rest": 4}, "states_at_the_fermi_level_per_eV_per_atom_of_its_element": {"La 5d": 0.58, "La 4f": 0.11, "As 4s": 0.001, "As 4p": 0.076, "Se 4p": 0.06, "S 3p": 0.053}}, "ground_state": {"method": "r²SCAN+rVV10", "program": "our DFT code", "energy_above_hull_meV_per_atom": 5, "magnetic_order": "none"}, "notes_on_the_results": {"notes": ["Part of La 5d lies far down, among the s bands, which pull its lower mark down to −8.8 eV, and can pull its centre too, which comes out at −3.17 eV, so neither is given as a value.", "Within 1.5 eV of the Fermi level the density of states, per eV and atom and averaged over about 0.1 eV, is highest (1.53) at the upper end of that range. Unaveraged, it is under 0.002, as in a gap or a very light band, from about −1.78 to −1.33 eV."]}, "run_times": {"this_property": ["Our DFT code, r²SCAN+rVV10 single point with density of states (16 atoms, 6×6×6 k-mesh, 11×11×11 k-mesh for the density of states): 63 s on 16 vCPUs (AMD EPYC)."]}}